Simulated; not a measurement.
{"formula": "ZnInAlS4", "space_group": "I-4", "property": "second-order optical susceptibility", "method": {"name": "r²SCAN perturbation theory to third order, for the electrons at low frequency with the ions held", "program": "The DFT code, with our own scripts for the figures over directions", "known_error": "In our tests on 17 crystals with gaps over 1.5 eV in r²SCAN, a main entry was typically 15% from the one measured with infrared light and at worst 3 times it, in NaNO₂, and small entries were far rougher."}, "notes": ["The response has local fields but no excitons, and keeps r²SCAN's own gap, which is about 2.7 eV on its k-mesh, though a mesh can miss the band edges.", "d is half of χ⁽²⁾, in Voigt's notation with x, y and z along a, b and c. Symmetry, and Kleinman's at low frequency, gives the entries that aren't listed, and all change sign in the inverted crystal.", "A powder's d is Kurtz and Perry's root mean square over orientations, which ignores phase matching. The largest d is a size, without its sign.", "Miller's ratio is the powder's d over the cube of the mean linear susceptibility.", "The remaining notes are on the crystal's structure and ground state.", "The gap in r²SCAN is typically 20 to 30% too narrow, by our tests."], "values": {"powder_d_pm_per_V": 10.7, "largest_d_with_pump_and_harmonic_polarised_alike_pm_per_V": 14.6, "light_polarised_for_that_d": "at θ = 55° from z and φ = 38° from x", "d_pm_per_V": {"d14": 12.2, "d31": 3.27}, "refractive_indices_for_light_polarised": {"across c": 2.263, "along c": 2.25}, "miller_ratio_pm_per_V": 0.155}, "structure": {"cell": {"a": 5.526, "c": 10.413}, "sites": [["Zn", "2a", 0, 0, 0], ["In", "2b", 0, 0, 0.5], ["Al", "2c", 0, 0.5, 0.25], ["S", "8g", 0.2345, 0.2444, 0.1354]], "relaxed_in": "r²SCAN", "starting_structure": "a calculated one, made by putting other elements into a structure from the Materials Project or the Crystallography Open Database and relaxing it with the learned potential PET-OMat"}, "ground_state": {"method": "r²SCAN", "program": "dft", "energy_above_hull_meV_per_atom": 3, "magnetic_order": "none"}, "run_times": {"this_property": ["r²SCAN DFPT Raman tensors and χ⁽²⁾ with their ground state (7 atoms, 4×4×4 k-mesh, 5×5×5 k-mesh for the density and further k-points of its own for the field's response): 1.7 min on 16 vCPUs (AMD EPYC)."]}}